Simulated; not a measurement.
{"material": "AlN with Sc on 41.7% of the cation sites, with the dopants confined to every second basal plane, stress-free", "series": ["AlN with 20 Sc on cation sites, in a cell of 48 formula units, stress-free: the dopants' arrangement changes", "AlN with n Sc on cation sites, in a cell of 48 formula units, with the dopants confined to every second basal plane, stress-free: the number n changes"], "method": "Plane-wave PAW DFT in our DFT code, with static nuclei, in a neutral periodic cell of 48 formula units, Al28Sc20N48. Structures were searched with the learned potential PET-MAD, which also proposed the steps, and relaxed on r²SCAN+rVV10's forces at the k-point (¼, ¼, ¼). Values in r²SCAN, PBEsol and LDA are each relaxed again in that functional, on its own lattice, and HSE06's are single points on the r²SCAN+rVV10 structures. Energies, gaps and charges are taken on four k-points that include Γ, after a search for lower electronic states, which also tries spin in the main method, and in the others if the gap is narrow. A gap is between the last filled and the first empty level there, a defect's included. The smooth cutoff is centred at 570 eV, or 510 eV in HSE06. The cell's size and c/a are free, and it keeps its hexagonal shape. Coordinations are Hoppe's effective ones, with their weighted bond lengths. The dopants' and vacancies' sites aren't searched again in the reversed state, so it can differ in energy. Uniform reversal is a climbing elastic band on which the columns of atoms along c are held in step. The atoms are otherwise free. A barrier is its top over the starting state. That top wasn't tested for a second unstable direction, so a lower way may lie beside it. The polarisation is half the charge that a reversal moves along c, by Berry phases. Those phases, and the images' and the reversed state's energies, are at (¼, ¼, ¼). The steepest slope is the field along c at which the band's own path would run downhill throughout. Nothing is relaxed in a field, so it only estimates the intrinsic coercive field. Real films switch by nuclei and moving walls, at lower fields. The free path holds no atoms, and its barrier depends on the cell's size. It was searched with PET-MAD, on which its way between the saddles rests. The other methods have only the saddle that is highest in the main one.", "known_errors": ["The checks against measurements give mean differences, for r²SCAN+rVV10 unless another method is named. Our marks were set beforehand. A value's is in brackets, and changes between compositions or stresses have to be within 50% of their size, with 80% going the right way.", "The polarisation, against the remanent one of AlScN, AlBN, AlYN, AlGdN, GaScN and ZnMgO films: 7% off on 15 values (mark 10%); the changes are 37% off; 6 of 6 go the right way. This met our marks.", "The steepest slope of a uniform reversal's energy against its polarisation, in stress-free cells, against alloy films' coercive fields: 4.0 times as large on 9 values (mark 50%). This missed our marks. In clamped AlScN it's 6 times. Films switch by nuclei and moving walls.", "That slope's relative changes, against those of coercive fields: the changes are 39% off; 12 of 14 go the right way. This met our marks.", "Barriers have no measured values. Other dopants weren't checked, nor the effects of vacancies.", "VASP's r²SCAN+rVV10 differs by 1% on 6 barriers (of 228 meV per formula unit on average).", "In undoped crystals, on 24 barriers (of 409 meV per formula unit on average), the differences from the RPA are 3% for r²SCAN+rVV10, 4% for r²SCAN, 8% for PBEsol, 4% for LDA and 2% for HSE06.", "The free path is searched twice, the second time harder, and the lower sound one is kept. ", "Our DFT code warns that the Berry phases' mesh is coarse, but 2×2×4 k-points changed 7 polarisations by 0.2% at most.", "Another quasi-random arrangement of the dopants changed 12 uniform barriers by 4% on average, and 19 meV per formula unit at most."], "starting_state": {"r²SCAN+rVV10": {"a_A": 3.286, "c_A": 5.107, "c_over_a": 1.554, "mean_u": 0.3902, "least_and_most_buckling_of_a_column_A": [0.4, 0.68], "volume_per_cation_site_A3": 23.87, "by_element": {"Sc": {"coordination": 3.9, "bond_A": 2.045, "bader_charge_e": 1.87}, "Al": {"coordination": 3.9, "bond_A": 1.93, "bader_charge_e": 2.48}, "N": {"coordination": 3.8, "bond_A": 1.968, "bader_charge_e": -2.23}}}, "gap_eV": {"r²SCAN+rVV10": 3.67, "HSE06": 4.58}}, "uniform_reversal": {"by the layered hexagonal structure": {"motion": "Each buckled layer flattens, and buckles the other way.", "barrier_meV_per_formula_unit": {"r²SCAN+rVV10": 82.2, "r²SCAN": 93.0, "PBEsol": 50.6, "LDA": 42.7, "HSE06": 77.0}, "polarisation_uC_per_cm2": {"r²SCAN+rVV10": 111.2, "r²SCAN": 111.6, "PBEsol": 108.3, "LDA": 109.1}, "steepest_slope_as_a_field_there_and_back_MV_per_cm": {"r²SCAN+rVV10": [13.4, 13.4], "r²SCAN": [15.0, 15.0], "PBEsol": [9.4, 9.4], "LDA": [8.5, 8.5]}, "reversed_state's_energy_meV_per_formula_unit": {"r²SCAN+rVV10": 0.0, "r²SCAN": 0.0, "PBEsol": 0.0, "LDA": 0.0}, "r²SCAN+rVV10": {"anions'_mean_travel_against_the_cations_A": 1.122, "effective_charge_of_an_anion_over_that_travel_e": -2.95, "images": {"charge_switched_uC_per_cm2": [0.0, 6.7, 15.9, 29.0, 48.0, 74.5, 115.0, 147.7, 174.1, 193.2, 206.4, 215.6, 222.4], "energy_meV_per_formula_unit": [0.0, 7.1, 24.9, 49.3, 72.0, 81.1, 77.2, 81.2, 72.4, 49.7, 25.0, 7.1, 0.0], "largest_force_left_eV_per_A": 0.05}}, "top": {"r²SCAN+rVV10": {"a_A": 3.454, "c_A": 4.407, "c_over_a": 1.276, "mean_u": 0.5321, "least_and_most_buckling_of_a_column_A": [-0.17, -0.1], "volume_per_cation_site_A3": 22.76, "by_element": {"Sc": {"coordination": 4.6, "bond_A": 2.066, "bader_charge_e": 1.89}, "Al": {"coordination": 4.4, "bond_A": 2.003, "bader_charge_e": 2.49}, "N": {"coordination": 4.4, "bond_A": 2.025, "bader_charge_e": -2.24}}}, "gap_eV": {"r²SCAN+rVV10": 2.64, "HSE06": 3.38}}}}, "lowest_free_path_found": {"search": "PET-MAD relaxed 10 paths, towards 1 reversed state. The one that was kept, by its r²SCAN+rVV10 top, began as the route by the layered hexagonal structure, taken by single columns. It has 20 high summits in PET-MAD, of which r²SCAN+rVV10 refined 1.", "barrier_meV_per_formula_unit": {"r²SCAN+rVV10": 71.6, "r²SCAN": 68.2, "HSE06": 66.4}, "r²SCAN+rVV10": {"barrier_eV_per_cell": 3.44, "barrier_over_the_lowest_uniform_one": 0.87, "columns_at_the_top": {"under a fifth of the way": 9, "on their way": 1, "over four fifths of the way": 14}}, "top": {"r²SCAN+rVV10": {"a_A": 3.293, "c_A": 5.169, "c_over_a": 1.57, "mean_u": 0.5248, "least_and_most_buckling_of_a_column_A": [-0.71, 0.72], "volume_per_cation_site_A3": 24.28, "by_element": {"Sc": {"coordination": 3.9, "bond_A": 2.041, "bader_charge_e": 1.87}, "Al": {"coordination": 3.9, "bond_A": 1.927, "bader_charge_e": 2.48}, "N": {"coordination": 3.8, "bond_A": 1.964, "bader_charge_e": -2.23}}}, "gap_eV": {"r²SCAN+rVV10": 3.48, "HSE06": 4.18}}}, "changes": {"from": "AlN with Sc on 41.7% of the cation sites, stress-free", "the barrier to uniform reversal by the layered hexagonal structure, in meV per formula unit": {"methods_agree_on_the_sign": "yes", "note": "In the other case the band may not take the lowest way."}, "the barrier on the lowest free path found, in meV per formula unit": {"r²SCAN+rVV10": 33.9, "HSE06": 29.3, "methods_agree_on_the_sign": "yes among these, but there is no value in r²SCAN and LDA", "note": "The other case's record lists a doubt on this. The two paths differ in kind, as only one has its rows in step at its top."}, "the polarisation that reverses by the layered hexagonal structure, in μC/cm²": {"r²SCAN+rVV10": 8.7, "r²SCAN": 6.9, "PBEsol": 9.8, "LDA": 13.7, "methods_agree_on_the_sign": "yes"}}, "r²SCAN+rVV10_structure_at_the_top_by_the_layered_hexagonal_structure": {"cell_A": [[10.361, 0.0, 0.0], [0.0, 11.964, 0.0], [0.0, 0.0, 8.813]], "fractional_positions": {"Sc": "0.9960 0.0004 0.9659; 0.1665 0.2505 0.9695; 0.9979 0.9997 0.4659; 0.9981 0.5016 0.9662; 0.1656 0.7494 0.9660; 0.9963 0.4997 0.4661; 0.1639 0.7515 0.4650; 0.3362 0.0024 0.9656; 0.5051 0.2512 0.9656; 0.3338 0.0042 0.4659; 0.5018 0.2485 0.4665; 0.3349 0.4988 0.9662; 0.5010 0.7470 0.9656; 0.3344 0.4948 0.4655; 0.5044 0.7519 0.4662; 0.6675 0.9980 0.9708; 0.8311 0.2508 0.9658; 0.8359 0.2487 0.4660; 0.8317 0.7476 0.9705; 0.6692 0.5033 0.4718", "Al": "0.0022 0.1678 0.2180; 0.1650 0.4148 0.2193; 0.1662 0.2505 0.4593; 0.0023 0.1677 0.7093; 0.1655 0.4148 0.7082; 0.9957 0.6677 0.2213; 0.1671 0.9182 0.2097; 0.9961 0.6694 0.7063; 0.1663 0.9176 0.7171; 0.3327 0.1701 0.2174; 0.5057 0.4181 0.2082; 0.3318 0.1699 0.7098; 0.5033 0.4174 0.7189; 0.3344 0.6661 0.2170; 0.5009 0.9166 0.2182; 0.3319 0.6656 0.7101; 0.5030 0.9185 0.7089; 0.6679 0.1643 0.2211; 0.8289 0.4181 0.2065; 0.6680 0.9955 0.4578; 0.6687 0.1599 0.7064; 0.8310 0.4174 0.7208; 0.6668 0.5017 0.9570; 0.6671 0.6634 0.2126; 0.8309 0.9142 0.2223; 0.8292 0.7521 0.4589; 0.6699 0.6682 0.7143; 0.8297 0.9142 0.7052", "N": "0.0012 0.9993 0.2295; 0.1667 0.2500 0.2346; 0.0121 0.1712 0.4777; 0.1639 0.4062 0.4761; 0.9949 0.0006 0.7252; 0.1663 0.2507 0.7245; 0.9991 0.1679 0.9883; 0.1653 0.4173 0.9900; 0.9948 0.4987 0.2288; 0.1674 0.7523 0.2284; 0.9860 0.6740 0.4748; 0.1671 0.9184 0.4889; 0.0020 0.5028 0.7263; 0.1642 0.7485 0.7262; 0.9989 0.6673 0.9916; 0.1668 0.9186 0.9768; 0.3323 0.0010 0.2286; 0.5023 0.2532 0.2290; 0.3230 0.1755 0.4781; 0.5042 0.4158 0.4912; 0.3364 0.0032 0.7260; 0.5033 0.2461 0.7261; 0.3357 0.1703 0.9879; 0.5133 0.4226 0.9747; 0.3374 0.4980 0.2279; 0.5016 0.7479 0.2287; 0.3334 0.6652 0.4812; 0.5097 0.9232 0.4776; 0.3308 0.4983 0.7270; 0.4996 0.7514 0.7260; 0.3327 0.6655 0.9848; 0.5004 0.9146 0.9882; 0.6664 0.9985 0.2352; 0.8336 0.2534 0.2285; 0.6700 0.1517 0.4757; 0.8318 0.4152 0.4932; 0.6683 0.9971 0.7238; 0.8332 0.2460 0.7266; 0.6681 0.1641 0.9906; 0.8210 0.4227 0.9729; 0.6675 0.4996 0.2263; 0.8291 0.7483 0.2346; 0.6774 0.6733 0.4848; 0.8222 0.9103 0.4731; 0.6670 0.5034 0.7329; 0.8341 0.7519 0.7249; 0.6667 0.6550 0.9807; 0.8323 0.9138 0.9927"}}, "notes_on_the_results": {"doubts": ["In LDA no saddle was found near the free path's top, so it has no value there."]}, "run_times": ["one route's r²SCAN+rVV10 relaxations and elastic bands in our DFT code, with starts and steps from PET-MAD (96 atoms): 1,272 s on 8 vCPUs (Intel Xeon).", "a search for paths with PET-MAD, and its r²SCAN+rVV10 saddles in our DFT code, 2 runs (96 atoms): 3,108 to 8,503 s each on 8 vCPUs (AMD EPYC).", "r²SCAN+rVV10 single points in our DFT code, with a search for lower electronic states and Bader charges (96 atoms): 2,286 s on 8 vCPUs (Intel Xeon).", "the phases, bands and saddle relaxed again in r²SCAN, in our DFT code, with steps from PET-MAD (96 atoms): 515 s on 8 vCPUs (Intel Xeon).", "r²SCAN single points in our DFT code, with a search for lower electronic states (96 atoms): 517 s on 8 vCPUs (Intel Xeon).", "the phases, bands and saddle relaxed again in PBEsol, in our DFT code, with steps from PET-MAD (96 atoms): 996 s on 8 vCPUs (Intel Xeon).", "PBEsol single points in our DFT code, with a search for lower electronic states (96 atoms): 102 s on 8 vCPUs (Intel Xeon).", "the phases, bands and saddle relaxed again in LDA, in our DFT code, with steps from PET-MAD (96 atoms): 518 s on 8 vCPUs (Intel Xeon).", "LDA single points in our DFT code, with a search for lower electronic states (96 atoms): 160 s on 8 vCPUs (Intel Xeon).", "HSE06 single points in our DFT code, with a search for lower electronic states (96 atoms): 1,032 s on 16 vCPUs (Intel Xeon).", "r²SCAN+rVV10 single points in our DFT code, with a search for lower electronic states and Berry phases (96 atoms): 400 s on 8 vCPUs (AMD EPYC).", "r²SCAN single points in our DFT code, with a search for lower electronic states and Berry phases (96 atoms): 389 s on 8 vCPUs (AMD EPYC).", "PBEsol single points in our DFT code, with a search for lower electronic states and Berry phases (96 atoms): 136 s on 8 vCPUs (Intel Xeon).", "LDA single points in our DFT code, with a search for lower electronic states and Berry phases (96 atoms): 94 s on 8 vCPUs (Intel Xeon)."]}